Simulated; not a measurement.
{"formula": "Ti3O3N2", "space_group": "Cm", "property": "Bader charges", "method": {"name": "r²SCAN, with Bader's analysis of the density", "program": "our DFT code", "known_error": "In our tests on over 100 crystals, our DFT code's and VASP's mean charges of an element differed by 0.01 e in the median, and by about 0.3 e at most, in perchlorates, where our DFT code's match a calculation with all the electrons."}, "notes": ["Sites are numbered by element in the order of the structure's list, and are given only where an element's atoms differ by 0.05 e or more.", "A Bader charge is not an oxidation state: in a salt it's usually smaller, and in an alloy it also counts how the atoms share the space.", "Our own script averages the atoms' charges, and gives any maximum of the density on a bond between two like atoms of a non-metal or metalloid to those atoms.", "The remaining notes are on the crystal's structure and ground state.", "The gap in r²SCAN is typically 20 to 30% too narrow, by our tests."], "structure": {"cell": {"a": 9.694, "b": 3.821, "c": 9.836, "beta": 90.53}, "sites": [["Ti", "2a", 0, 0, 0], ["Ti", "2a", 0.0014, 0, 0.3748], ["Ti", "2a", 0.0543, 0, 0.6832], ["Ti", "2a", 0.6549, 0, 0.1916], ["Ti", "2a", 0.7138, 0, 0.4907], ["Ti", "2a", 0.7195, 0, 0.8739], ["O", "2a", 0.5389, 0, 0.0047], ["O", "2a", 0.6077, 0, 0.6855], ["O", "2a", 0.807, 0, 0.0492], ["O", "2a", 0.8089, 0, 0.3159], ["O", "2a", 0.8961, 0, 0.8117], ["O", "2a", 0.9017, 0, 0.5518], ["N", "2a", 0.0918, 0, 0.1791], ["N", "2a", 0.1591, 0, 0.8622], ["N", "2a", 0.1647, 0, 0.5137], ["N", "2a", 0.5487, 0, 0.3611]], "relaxed_in": "r²SCAN", "starting_structure": "a calculated one from the Alexandria database"}, "values": {"mean_charges_e": {"Ti": 2.23, "O": -1.22, "N": -1.51}, "charges_of_unlike_sites_e": {"Ti1": 2.26, "Ti2": 2.19, "Ti3": 2.27, "Ti4": 2.21, "Ti5": 2.21, "Ti6": 2.24, "O1": -1.27, "O2": -1.28, "O3": -1.21, "O4": -1.2, "O5": -1.19, "O6": -1.2}, "mean_basin_volumes_Å3": {"Ti": 7.2, "O": 13.8, "N": 14.0}}, "ground_state": {"method": "r²SCAN", "program": "our DFT code", "energy_above_hull_meV_per_atom": 10, "magnetic_order": "none"}, "run_times": {"this_property": ["Our DFT code, r²SCAN single point with Bader charges (16 atoms, 240 k-points): 13 s on 16 vCPUs (AMD EPYC)."]}}